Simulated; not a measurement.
{"formula": "SrLa5Sn3", "space_group": "P6_3/mcm", "property": "magnetic moments under pressure", "method": {"name": "r²SCAN, from cells of slightly less and more volume with the shape and atoms relaxed, at 0 K", "program": "dft", "known_error": "In our tests of r²SCAN on three strongly magnetic metals, the net moment's fall with pressure was within 12% of the measured one in two of them, but three times too small in YFe₂, and in 29 crystals whose d ln m/d ln V was 1 or more, another meta-GGA found no magnetic order in half, and typically differed by a factor of two in the rest."}, "notes": ["The values leave out spin–orbit coupling.", "The remaining notes are on the crystal's structure and ground state.", "r²SCAN can give a metal moments that are too large, or that the real one lacks, and can choose the wrong order."], "values": {"log_moment_slope_with_log_volume": 0.98, "hydrostatic_bulk_modulus_GPa": 45.1}, "structure": {"cell": {"a": 9.868, "c": 7.027}, "sites": [["Sr", "2b", 0, 0, 0], ["La", "4d", "1/3", "2/3", 0], ["La", "6g", 0.3391, 0, 0.25], ["Sn", "6g", 0.6695, 0, 0.25]], "relaxed_in": "r²SCAN", "starting_structure": "a calculated one from the Alexandria database"}, "ground_state": {"method": "r²SCAN", "program": "dft", "energy_above_hull_meV_per_atom": 25, "magnetic_order": "ferromagnetic"}, "notes_on_the_results": {"notes": ["With 2% less and more volume (steps of 0.02 in ln V), and the shape and atoms relaxed, in the same magnetic order, the pressure changes by +0.94 and −0.87 GPa, which is a bulk modulus of 45.1 GPa. Each 1% of volume changes a by 0.30% and c by 0.39%.", "The integral of the spin density's size, which is 0.44 μB per atom, changes by −1.90% when squeezed and by +2.03% when stretched, so d ln m/d ln V is 0.98. The net moment changes by −0.059 and +0.065 μB per formula unit."]}, "run_times": {"this_property": ["r²SCAN relaxation in a fixed cell, 5 runs (18 atoms, 175 k-points, spin-polarised): from 69 s (2 steps) to 1.9 min (3 steps) on 16 vCPUs (Intel Xeon), summing to 7.5 min."]}}